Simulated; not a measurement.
{"formula": "Nd2Sb", "space_group": "I4/mmm", "property": "magnetic moments under pressure", "method": {"name": "r²SCAN+rVV10, from cells of slightly less and more volume with the shape and atoms relaxed, at 0 K", "program": "our DFT code", "known_error": "In our tests of r²SCAN on three strongly magnetic metals, the net moment's fall with pressure was within 12% of the measured one in two of them, but three times too small in YFe₂, and in 29 crystals whose d ln m/d ln V was 1 or more, another meta-GGA found no magnetic order in half, and typically differed by a factor of two in the rest; none of those tests used our PAW files with 4f in the core."}, "notes": ["The values leave out spin–orbit coupling.", "The remaining notes are on the crystal's structure and ground state.", "Nd is calculated as trivalent, with its 4f electrons held in the core, so their moment and levels are left out. Its PAW file is pslibrary's, regenerated with an added f projector that was set by agreement with VASP.", "The ground state's values with spin–orbit coupling are our DFT code's without it, plus the changes that VASP finds in r²SCAN, since our DFT code can't add it with our PAW files that hold 4f electrons in the core."], "caution": "Some of these results are doubtful; see the notes after them.", "values": {"log_moment_slope_with_log_volume": 2.42, "hydrostatic_bulk_modulus_GPa": 62.2}, "structure": {"cell": {"a": 4.538, "c": 17.75}, "sites": [["Nd", "4c", 0, 0.5, 0], ["Nd", "4e", 0, 0, 0.18], ["Sb", "4e", 0, 0, 0.3621]], "relaxed_in": "r²SCAN+rVV10", "starting_structure": "a measured one from the Crystallography Open Database"}, "ground_state": {"method": "r²SCAN+rVV10", "program": "our DFT code", "energy_above_hull_meV_per_atom": 0, "magnetic_order_without_4f_moments": "ferromagnetic"}, "notes_on_the_results": {"notes": ["With 2% less and more volume (steps of 0.02 in ln V), and the shape and atoms relaxed, in the same magnetic order, the pressure changes by +1.29 and −1.19 GPa, which is a bulk modulus of 62.2 GPa. Each 1% of volume changes a by 0.38% and c by 0.24%.", "The integral of the spin density's size, which is 0.27 μB per atom, changes by −5.01% when squeezed and by +4.67% when stretched, so d ln m/d ln V is 2.42. The net moment changes by −0.036 and +0.034 μB per formula unit.", "Its elastic constants didn't settle whether the structure is mechanically stable, and these results are for it with its symmetry kept.", "The remaining notes are on the crystal's structure and ground state.", "DFT often gives a metal weak moments, outside its 4f shells, that the real one lacks, so this one's may not be real."]}, "run_times": {"this_property": ["Our DFT code, r²SCAN+rVV10 relaxation in a fixed cell, 5 runs (6 atoms, 512 k-points, spin-polarised): from 22 s (2 steps) to 34 s (3 steps) on 16 vCPUs (AMD EPYC), summing to 2.2 min."]}}